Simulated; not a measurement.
{"formula": "Ti2NbFe3", "space_group": "P4/mmm", "property": "plasma frequency and Fermi velocity", "method": {"name": "r²SCAN", "program": "The DFT code and BoltzTraP2 26.3.1", "known_error": "In our tests on 28 metals, its plasma frequencies missed the measured ones by 13% in the median and were mostly too high, most of all in the magnets Fe and FeSn, at 1.7 and 2.6 times the measured."}, "notes": ["BoltzTraP2 interpolated the bands from 544 irreducible k-points. The sums over the Fermi surface are at 300 K, without spin–orbit coupling. The plasma frequency is Drude's, unscreened. All electrons are taken to have one mean free path λ, which isn't calculated. Correlations that make electrons heavier are left out.", "These are the figures of the magnetic order that is given, and can change much with that order.", "The remaining notes are on the crystal's structure and ground state.", "r²SCAN puts the magnetic metals Cr, Fe and Co too low in energy beside many of their compounds, so one that has been made can seem unstable, most of all where that element is among its competing phases.", "r²SCAN can give a metal moments that are too large, or that the real one lacks, and can choose the wrong order."], "values": {"plasma_frequency_eV": 5.08, "rms_fermi_velocity_1e5_m_per_s": 4.2, "resistivity_times_mean_free_path_1e-16_ohm_m2": 8.53, "lowest_plasma_frequency_eV": 4.77, "highest_plasma_frequency_eV": 5.22, "resistivity_times_mean_free_path_along_best_axis_1e-16_ohm_m2": 8.12, "resistivity_times_mean_free_path_along_worst_axis_1e-16_ohm_m2": 9.49, "spin_polarisation_of_current_percent": 31}, "structure": {"cell": {"a": 3.028, "c": 9.095}, "sites": [["Ti", "2g", 0, 0, 0.3367], ["Nb", "1a", 0, 0, 0], ["Fe", "1d", 0.5, 0.5, 0.5], ["Fe", "2h", 0.5, 0.5, 0.1699]], "relaxed_in": "r²SCAN", "starting_structure": "a calculated one from the Alexandria database"}, "ground_state": {"method": "r²SCAN", "program": "dft", "energy_above_hull_meV_per_atom": 71, "magnetic_order": "ferrimagnetic"}, "notes_on_the_results": {"notes": ["The plasma frequency is 5.22 eV in the ab plane and 4.77 along c, with a root mean square of 5.08.", "The resistivity times λ is 8.12 × 10⁻¹⁶ Ω m² in the ab plane and 9.49 along c, with a harmonic mean of 8.53.", "The mean plasma frequency is 4.11 eV for the majority spin and 2.99 eV for the minority spin, which add in squares. In these sums the two spins have 0.43 and 0.35 states per eV and atom, with root-mean-square velocities of 4.57 and 3.70 × 10⁵ m/s. With one relaxation time, the current's spin polarisation is 31%, in favour of the majority spin."]}, "run_times": {"this_property": ["r²SCAN single point with band energies (6 atoms, 1,024 k-points, bands at 98 k-points, spin-polarised): 43 s on 4 vCPUs (Intel Xeon).", "r²SCAN single point with band energies, 4 runs (6 atoms, 1,024 k-points, spin-polarised): from 16 s (bands at 216 k-points) to 33 s (bands at 320 k-points) on 16 vCPUs (Intel Xeon), summing to 87 s.", "BoltzTraP2, band interpolation and Boltzmann transport, 3 runs (6 atoms, 14 bands): from 10 s (216 irreducible k-points) to 11 s (544 irreducible k-points) on 4 vCPUs (Intel Xeon), summing to 32 s.", "Together these used 28 vCPU-minutes."]}}